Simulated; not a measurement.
{"formula": "CaSiN2", "space_group": "Pbca", "property": "electric field gradients and quadrupole couplings", "method": {"name": "r²SCAN", "program": "dft", "known_error": "In our tests on 74 crystals, 83 quadrupole couplings of various elements lay typically 10% from the measured ones, and within 25% four times in five, though small ones can be far off."}, "notes": ["The gradients are for atoms at rest. Vzz is the tensor's principal value of largest size. A coupling is the size of eQVzz/h, for the isotope's tabulated quadrupole moment Q (Stone, IAEA, INDC(NDS)-0833, 2021). A site's number counts its element's sites in the structure's order.", "The remaining notes are on the crystal's structure and ground state.", "A real form can lie above another if it is made at high pressure or temperature. DFT can also misrank two forms, as r²SCAN puts rutile above anatase, and hcp Co above bcc.", "The gap in r²SCAN is typically 20 to 30% too narrow, by our tests."], "caution": "Some of these results are doubtful; see the notes after them.", "values": {"sites": {"Ca1": {"Vzz_1e21_V_per_m2": 4.71, "asymmetry": 0.22, "isotope": "43Ca", "quadrupole_coupling_size_MHz": 4.64, "highest_NQR_line_MHz": 0.99}, "Ca2": {"Vzz_1e21_V_per_m2": -5.13, "asymmetry": 0.29, "isotope": "43Ca", "quadrupole_coupling_size_MHz": 5.07, "highest_NQR_line_MHz": 1.08}, "Si1": {"Vzz_1e21_V_per_m2": 1.2, "asymmetry": 0.73}, "Si2": {"Vzz_1e21_V_per_m2": 1.14, "asymmetry": 0.43}, "N1": {"Vzz_1e21_V_per_m2": -2.04, "asymmetry": 0.95, "Vzz_axis": "at 69° to its shortest bond (to Si)", "isotope": "14N", "quadrupole_coupling_size_MHz": 1.01, "highest_NQR_line_MHz": 0.996}, "N2": {"Vzz_1e21_V_per_m2": 2.25, "asymmetry": 0.9, "Vzz_axis": "at 22° to its shortest bond (to Si)", "isotope": "14N", "quadrupole_coupling_size_MHz": 1.11, "highest_NQR_line_MHz": 1.08}, "N3": {"Vzz_1e21_V_per_m2": 2.14, "asymmetry": 0.78, "Vzz_axis": "at 32° to its shortest bond (to Si)", "isotope": "14N", "quadrupole_coupling_size_MHz": 1.06, "highest_NQR_line_MHz": 0.998}, "N4": {"Vzz_1e21_V_per_m2": 2.01, "asymmetry": 0.73, "Vzz_axis": "at 33° to its shortest bond (to Si)", "isotope": "14N", "quadrupole_coupling_size_MHz": 0.994, "highest_NQR_line_MHz": 0.927}}}, "structure": {"cell": {"a": 5.121, "b": 10.196, "c": 14.788}, "sites": [["Ca", "8c", 0.1521, 0.2257, 0.1875], ["Ca", "8c", 0.241, 0.509, 0.5651], ["Si", "8c", 0.1837, 0.23, 0.4373], ["Si", "8c", 0.2272, 0.5163, 0.812], ["N", "8c", 0.0949, 0.5232, 0.2156], ["N", "8c", 0.1486, 0.7231, 0.0354], ["N", "8c", 0.1953, 0.5732, 0.4091], ["N", "8c", 0.2234, 0.1799, 0.8382]], "relaxed_in": "r²SCAN", "starting_structure": "a measured one from the Crystallography Open Database"}, "ground_state": {"method": "r²SCAN", "program": "dft", "energy_above_hull_meV_per_atom": 14, "magnetic_order": "none"}, "notes_on_the_results": {"notes": ["By Löwdin's projections, N1's p orbital along the axis of Vzz holds 1.58 electrons, and the two across it 1.49 each on average; N2's p orbital along the axis of Vzz holds 1.41 electrons, and the two across it 1.57 each on average; N3's p orbital along the axis of Vzz holds 1.42 electrons, and the two across it 1.56 each on average. These counts move charge from anions to cations, so they compare only between sites with like neighbours, and to about 0.03 electron. In our tests an imbalance of under 0.2 electron followed the gradient poorly.", "Where the asymmetry is near 1, Vzz's sign and axis say little.", "The remaining notes are on the crystal's structure and ground state.", "The crystal lies 14 meV per atom above another structure of this formula, one from our own calculations in space group P2_12_12_1."]}, "run_times": {"this_property": ["r²SCAN single point with electric field gradients (64 atoms, 60 k-points): 27 s on 16 vCPUs (AMD EPYC).", "r²SCAN single point (64 atoms, 60 k-points): 36 s on 16 vCPUs (AMD EPYC).", "Together these used 17 vCPU-minutes."]}}